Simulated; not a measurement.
{"formula": "C10H20O3S2", "space_group": "P-1", "property": "Bader charges", "method": {"name": "r²SCAN+rVV10, with Bader's analysis of the density", "program": "our DFT code", "known_error": "In our tests on over 100 crystals, our DFT code's and VASP's mean charges of an element differed by 0.01 e in the median, and by about 0.3 e at most, in perchlorates, where our DFT code's match a calculation with all the electrons."}, "notes": ["Sites are numbered by element in the order of the structure's list, and are given only where an element's atoms differ by 0.05 e or more.", "A Bader charge is not an oxidation state: in a salt it's usually smaller, and in an alloy it also counts how the atoms share the space.", "Our own script averages the atoms' charges, and gives any maximum of the density on a bond between two like atoms of a non-metal or metalloid to those atoms.", "The remaining notes are on the crystal's structure and ground state.", "In a crystal of molecules, the gap in r²SCAN+rVV10 was typically 35 to 45% narrower than by G₀W₀ in our tests."], "structure": {"cell": {"a": 7.058, "b": 9.023, "c": 9.894, "alpha": 80.3, "beta": 86.04, "gamma": 74.28}, "sites": [["C", "2i", 0.0233, 0.1541, 0.3075], ["C", "2i", 0.0408, 0.142, 0.1554], ["C", "2i", 0.0731, 0.7123, 0.3259], ["C", "2i", 0.1983, 0.5711, 0.4121], ["C", "2i", 0.2227, 0.5933, 0.9907], ["C", "2i", 0.2241, 0.1868, 0.7887], ["C", "2i", 0.2766, 0.4951, 0.8771], ["C", "2i", 0.3899, 0.3171, 0.4025], ["C", "2i", 0.3931, 0.2305, 0.8425], ["C", "2i", 0.4138, 0.1757, 0.3338], ["H", "2i", 0.0199, 0.7251, 0.6746], ["H", "2i", 0.0428, 0.8111, 0.3831], ["H", "2i", 0.0854, 0.904, 0.6413], ["H", "2i", 0.1042, 0.0207, 0.1412], ["H", "2i", 0.0892, 0.5776, 0.0472], ["H", "2i", 0.1357, 0.2109, 0.1002], ["H", "2i", 0.1294, 0.5464, 0.5133], ["H", "2i", 0.1519, 0.7425, 0.2298], ["H", "2i", 0.1349, 0.1461, 0.8752], ["H", "2i", 0.1531, 0.516, 0.809], ["H", "2i", 0.2823, 0.0905, 0.7296], ["H", "2i", 0.3386, 0.5964, 0.4278], ["H", "2i", 0.341, 0.5599, 0.0642], ["H", "2i", 0.3629, 0.2894, 0.5133], ["H", "2i", 0.401, 0.5241, 0.8152], ["H", "2i", 0.4045, 0.2091, 0.2226], ["H", "2i", 0.4774, 0.2796, 0.7573], ["H", "2i", 0.4392, 0.9008, 0.6452], ["H", "2i", 0.4923, 0.1248, 0.8958], ["H", "2i", 0.4724, 0.646, 0.6131], ["O", "2i", 0.1052, 0.3171, 0.7046], ["O", "2i", 0.2329, 0.4402, 0.3431], ["O", "2i", 0.3326, 0.3356, 0.9391], ["S", "2i", 0.1945, 0.7985, 0.9297], ["S", "2i", 0.2505, 0.0533, 0.3962]], "relaxed_in": "r²SCAN+rVV10", "starting_structure": "a measured one from the Crystallography Open Database"}, "values": {"mean_charges_e": {"C": 0.27, "H": 0.04, "O": -1.12, "S": -0.05}, "charges_of_unlike_sites_e": {"C1": -0.08, "C2": -0.1, "C3": 0.51, "C4": 0.51, "C5": -0.09, "C6": 0.5, "C7": 0.5, "C8": 0.52, "C9": 0.51, "C10": -0.09, "H1": 0.06, "H2": 0.02, "H3": 0.05, "H4": 0.06, "H5": 0.06, "H6": 0.08, "H7": 0.04, "H8": 0.02, "H9": 0.03, "H10": 0.05, "H11": 0.02, "H12": 0.01, "H13": 0.06, "H14": 0.04, "H15": 0.01, "H16": 0.08, "H17": 0.02, "H18": 0.05, "H19": 0.04, "H20": 0.0}, "mean_basin_volumes_Å3": {"C": 7.9, "H": 6.3, "O": 13.5, "S": 26.0}}, "ground_state": {"method": "r²SCAN+rVV10", "program": "our DFT code", "energy_above_hull_meV_per_atom": 162, "magnetic_order": "none"}, "run_times": {"this_property": ["Our DFT code, r²SCAN+rVV10 single point with Bader charges (70 atoms, 72 k-points): 37 s on 16 vCPUs (Intel Xeon)."]}}